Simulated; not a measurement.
{"formula": "PbTe", "space_group": "Fm-3m", "property": "point defect", "of": {"defect": "Tm on Pb's site"}, "method": {"name": "r²SCAN+rVV10 supercell at one k-point, searched from several starting structures in PBEsol, corrected for its size, and set against HSE06's band edges, with the 4f electrons of Tm held in the core, as many as Tm³⁺ has", "program": "VASP 6.6.1, with our DFT code for the band edges and the permittivity, and pydefect 0.10.1 for the correction", "known_error": "This sort of defect wasn't checked systematically, but donors' levels deeper than 0.1 eV were 0.4 eV from measured ones on average, and anion vacancies' 0.6 eV; any level at which the 4f shell of Tm gains or loses an electron is missing, and so is any charge that needs one; formation energies were 0.5 eV off for Schottky and Frenkel pairs, nearly all in halides, and a like calculation of neutral oxygen vacancies was 0.8 eV off."}, "notes": ["Charges from +1 to −1 were calculated, in a supercell of 54 atoms whose images lie 13.8 Å apart. There, at one mean-value k-point, away from Γ, VASP relaxed nine defect structures with PBEsol, and then, with r²SCAN+rVV10, the best at each charge that the defect held. A relaxation stops, often at its first step in the second functional, once it is predicted to gain under 4 meV more in the first or 8 meV in the second, and that gain is counted. One that runs out of steps may have up to 50 meV left. The size correction (after Kumagai and Oba) uses a static permittivity of over 200.", "The competing phases have Tm only as trivalent, so a real phase with another valence could raise the defect's least cost.", "Only the nearest neighbours are listed, so longer bonds may be left out.", "The remaining notes are on the crystal's structure and ground state.", "The ground state's two gaps alone don't show whether spin–orbit coupling has inverted the bands.", "Without spin–orbit coupling, the gap in r²SCAN+rVV10 of a compound of Pb, Bi or Po can be far wider than the real one, as it is in PbTe and Bi₂Te₃.", "With spin–orbit coupling a gap in r²SCAN+rVV10 is usually too narrow, unless the bands are inverted, so it needn't be nearer the real one than the gap without."], "caution": "Some of these results are doubtful; see the notes after them.", "structure": {"cell": {"a": 6.491}, "sites": [["Pb", "4a", 0, 0, 0], ["Te", "4b", 0.5, 0.5, 0.5]], "relaxed_in": "r²SCAN+rVV10", "starting_structure": "a calculated one from the Materials Project"}, "values": {"host_band_gap_eV": 1.15, "stable_charges": [1, 0], "transition_levels": [{"charges": "+1/0", "above_valence_band_eV": 1.15, "below_conduction_band_eV": 0.0, "kind": "shallow donor"}], "formation_energy_with_fermi_level_at_valence_band_top_eV": {"+1": -0.76, "0": 0.39}, "formation_energy_with_fermi_level_in_mid_gap_eV": -0.18, "growth_for_these_energies": {"favours_the_defect": "most", "chemical_potentials_from_elements_at_0_K_eV": {"Tm": -2.62, "Pb": 0.0}, "in_equilibrium_with": ["elemental Pb", "solid Tm₂Te₃ from the Materials Project"]}}, "ground_state": {"method": "r²SCAN+rVV10", "program": "our DFT code", "energy_above_hull_meV_per_atom": 0, "magnetic_order": "none"}, "notes_on_the_results": {"notes": ["Aligned by the mean electrostatic potential, HSE06's valence-band top lies 0.13 eV below r²SCAN+rVV10's, and its conduction-band bottom 0.01 eV above r²SCAN+rVV10's, whose gap is 1.02 eV with the supercell's settings. These values leave out spin–orbit coupling, which narrows the ground state's gap by 0.93 eV. Unless it is said below, a deep level stays put while those edges move, so its depth changes by that edge's shift.", "The level (+1/0) is shallow: no deeper state of its electron was found by a search that began in PBEsol, and a hydrogen-like model with a calculated band mass of 0.18 free-electron masses binds it by under 0.01 eV.", "At a charge of +1, it has 6 Te at 3.07 to 3.09 Å, where Pb had 6 Te at 3.25 Å.", "The 4f electrons of Tm are held in the core, so any band edge, level or trapping that they would bring is left out. At a charge of −1 the extra electrons spread widely from each of the search's usual starting structures that settled in PBEsol, whose conduction band lies too low. So three distorted starting structures were relaxed again at a k-point where that band lies 0.48 eV higher. None gave a settled structure with those electrons localised in the gap. A DX centre isn't ruled out.", "With the Fermi level less than 0.76 eV above the valence-band top its energy is below zero, so it would form until it had pushed the Fermi level back.", "The remaining notes are on the crystal's structure and ground state.", "The crystal's relaxation moved far from the starting structure.", "The crystal's relaxation began in space group Pnma with 8 atoms in the primitive cell, and ended within 0.03 Å of the higher symmetry of space group Fm-3m."]}, "run_times": {"this_property": ["Our DFT code, r²SCAN single point, 2 runs (2 atoms): 3 s (8×8×8 k-mesh) and 6 s (5×5×5 k-mesh) on 4 vCPUs (Intel Xeon).", "Our DFT code, r²SCAN single point with band energies, 3 runs (2 atoms): from 3 s (5×5×5 k-mesh, bands at 47 k-points) to 6 s (5×5×5 k-mesh, bands at 13 k-points) on 4 vCPUs, summing to 13 s.", "Our DFT code, HSE06 single point with band energies (2 atoms, 6×6×6 k-mesh, bands at 1 k-point): 8 s on 16 vCPUs (AMD EPYC).", "Our DFT code, r²SCAN DFPT Γ-point phonons, permittivity and Born charges with their ground state (2 atoms, 7×7×7 k-mesh, 11×11×11 k-mesh for the density and further k-points of its own for the field's response): 46 s on 4 vCPUs (AMD EPYC).", "Our DFT code, r²SCAN DFPT Γ-point phonons with their ground state (2 atoms, 11×11×11 k-mesh): 12 s on 4 vCPUs (AMD EPYC).", "pydefect, finite-size charge corrections, 8 runs: 2 to 3 s each on 4 vCPUs (AMD EPYC), summing to 23 s.", "Its runs, timed or not, include those on the perfect crystal, and any on an element, but not those behind its hull of competing phases."]}}